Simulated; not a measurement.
{"material": "amorphous Ge₃₈Sb₂₄Se₃₈", "family": "infrared chalcogenide glasses", "design": {"base": "Sb", "second": "Ge", "second_percent": 38, "third": "Se", "third_percent": 38, "fourth": null, "fourth_percent": 0}, "nominal_atomic_percent": {"Ge": 38.0, "Sb": 24.0, "Se": 38.0}, "method": "One cell of this glass, which learned potentials quenched from the melt and DFT then relaxed. One cell's values scatter about the glass's. The melts were cooled under a load, which was chosen to bring six trial glasses near their measured densities. So fast a quench leaves more disorder than a real glass has, and the composition may really crystallise or unmix. VASP then calculated the cells in r²SCAN+rVV10 at one k-point, without spin. A cell counts as relaxed if no force is over 0.15 eV/Å. A learned potential proposes how the ions follow a strain or a field, and directions in which it slides are pinned. That can leave one cell's modulus a fifth too high. The moduli are Voigt's averages, an upper bound. Neighbours are counted within 0.4 Å of the sum of their covalent radii but not across four-membered rings, and their means are over the atoms. The mean bond length averages each kind of bond's median. The formation energy is from the elements' crystals and molecules, whose runs had their own cutoff and k-meshes, with no correction. The electrons' responses are plain r²SCAN's. The spectrum is of independent electrons on a finer mesh, with the empty bands raised by HSE06's shift. Tauc's line is fitted where α is 100,000 to 400,000 per cm. The index is at 1550 nm, from that spectrum alone. The index leaves out the defects' absorption, below the Tauc gap or under 0.25 eV in r²SCAN. A nearly gapless cell's index can be a fifth from the others'.", "check_against_measurements": {"summary": "Against measurements on chalcogenide films and glasses, this method's mean error, and its root-mean-square error in a change, were: density 3% low and 4% (32 cases, and 1 with no value); Young's modulus 14% low and 20% (32 cases); index 7% high and 11% (18 cases); dielectric constant κ 4% high and 24% (8 cases, and 2 with no value); Tauc gap 22% low and 29% (27 cases). Over amorphous materials of all sorts, they were 1% high and 2% for 50 bond lengths, and 1% high and 13% for 53 coordination numbers. Between like materials the Tauc gap did no better than predicting no change. There were too few cases to judge dielectric constant κ. No formation energy or thermal conductivity was compared.", "properties": {"density": {"bar": "met", "least_change_taken_as_resolved": "10%"}, "Young's modulus": {"bar": "missed, with an error in a change of 20%, against a bar of 13% and 44% for predicting no change", "least_change_taken_as_resolved": "22%"}, "refractive index": {"bar": "missed, with an error in a change of 11%, against a bar of 3.5% and 22% for predicting no change", "least_change_taken_as_resolved": "13%"}, "mean bond length": {"bar": "missed, with an error in a change of 2.7% among films, against a bar of 2% and 22% for predicting no change", "least_change_taken_as_resolved": "4%"}, "mean coordination number": {"bar": "missed, with an error in a change of 13% (15% among films), against a bar of 10% and 69% for predicting no change", "least_change_taken_as_resolved": "17%"}}, "failed": {"Tauc gap, between like materials": "an error in a change of 29%, against a bar of 9% and 24% for predicting no change"}}, "atoms_in_the_cell": {"Ge": 38, "Sb": 24, "Se": 38}, "density_g_per_cm3": 5.115, "youngs_modulus_gpa": 29.33, "mean_coordination": 3.0, "mean_bond_length_angstrom": 2.559, "formation_energy_ev_per_atom": -0.044, "static_dielectric_constant": 23.017, "refractive_index": 3.924, "tauc_gap_ev": 0.832, "bulk_modulus_gpa": 22.077, "shear_modulus_gpa": 11.47, "electronic_dielectric_constant": 13.165, "hse06_gap_between_levels_at_gamma_ev": 0.986, "failures": [], "structure_from_the_learned_potential": {"cubic_cell_side_angstrom": 14.098, "positions_angstrom": {"Ge": [[2.011, 4.973, 11.488], [0.776, 12.5, 4.809], [11.558, 4.404, 0.371], [8.218, 0.444, 6.969], [2.898, 5.454, 5.23], [11.289, 1.581, 8.463], [12.547, 12.708, 10.722], [6.944, 13.417, 12.839], [13.197, 9.081, 7.737], [10.664, 7.638, 5.227], [3.226, 0.016, 13.863], [13.321, 12.271, 6.714], [7.798, 3.831, 14.02], [4.771, 11.09, 1.068], [3.029, 11.251, 11.053], [2.021, 2.235, 3.615], [13.737, 6.315, 9.439], [4.032, 1.521, 5.045], [9.928, 11.525, 14.073], [1.046, 3.856, 5.178], [12.377, 1.119, 10.711], [0.206, 12.266, 8.995], [6.644, 0.272, 0.99], [4.422, 7.239, 11.986], [4.971, 7.902, 7.535], [1.738, 0.16, 9.435], [8.331, 9.886, 13.252], [13.666, 4.9, 1.747], [6.202, 11.107, 13.183], [6.76, 4.216, 6.808], [0.553, 7.466, 3.784], [4.644, 4.694, 9.215], [11.793, 0.042, 6.553], [1.854, 5.308, 8.932], [7.628, 9.414, 5.474], [2.084, 11.988, 13.188], [10.716, 1.382, 12.617], [9.408, 13.356, 12.5]], "Sb": [[4.977, 0.973, 11.985], [1.521, 9.918, 9.193], [7.21, 6.038, 12.697], [9.184, 7.518, 0.071], [13.545, 12.608, 13.274], [11.818, 4.834, 10.449], [8.676, 6.381, 8.301], [0.986, 1.465, 14.053], [13.955, 8.467, 11.111], [0.767, 2.118, 11.16], [4.38, 13.529, 2.153], [10.181, 7.268, 10.709], [2.447, 7.233, 7.134], [6.5, 11.863, 4.879], [0.598, 3.23, 7.745], [12.454, 10.112, 2.741], [4.039, 10.459, 5.458], [9.163, 12.146, 2.472], [9.852, 12.213, 10.14], [0.125, 0.409, 3.148], [12.23, 10.15, 13.91], [10.252, 3.494, 4.934], [2.059, 3.823, 1.389], [7.244, 7.183, 2.152]], "Se": [[9.022, 1.123, 9.099], [11.12, 3.761, 7.434], [5.098, 10.098, 11.333], [9.146, 3.122, 12.145], [2.835, 6.606, 3.178], [6.192, 2.91, 8.797], [6.043, 7.6, 5.409], [5.276, 6.53, 0.294], [13.878, 7.288, 1.435], [8.479, 4.458, 2.056], [2.067, 7.187, 12.592], [2.633, 1.618, 7.618], [13.314, 5.076, 4.196], [4.806, 3.953, 5.066], [9.158, 8.976, 3.647], [11.72, 9.251, 9.751], [6.293, 13.263, 7.197], [8.648, 0.614, 2.181], [4.976, 10.22, 7.924], [0.878, 10.641, 3.293], [5.984, 9.758, 2.569], [11.928, 10.426, 6.191], [11.806, 1.907, 0.546], [9.233, 8.751, 7.251], [4.452, 4.477, 11.639], [2.666, 10.131, 0.466], [13.203, 4.817, 12.626], [6.275, 6.943, 9.34], [3.882, 13.261, 9.97], [2.853, 12.719, 5.951], [8.638, 9.964, 10.876], [5.806, 2.456, 0.296], [7.821, 2.326, 5.475], [11.653, 12.558, 3.116], [9.739, 13.181, 5.831], [9.053, 5.755, 4.984], [12.805, 1.555, 5.045], [12.813, 6.781, 7.239]]}}, "structure_relaxed_by_dft": {"cubic_cell_side_angstrom": 14.126, "positions_angstrom": {"Ge": [[2.21, 4.941, 11.635], [0.736, 12.553, 4.85], [11.566, 4.412, 0.387], [8.219, 0.45, 6.982], [3.017, 5.519, 5.153], [11.245, 1.549, 8.597], [12.593, 12.703, 10.82], [6.941, 13.385, 12.868], [13.214, 9.083, 7.797], [10.786, 7.682, 5.212], [3.191, 14.111, 13.837], [13.363, 12.317, 6.816], [7.769, 3.8, 14.036], [4.736, 11.109, 1.121], [2.898, 11.235, 11.103], [2.004, 2.236, 3.602], [13.833, 6.3, 9.469], [3.987, 1.519, 5.074], [9.885, 11.485, 0.018], [1.154, 3.938, 5.15], [12.354, 1.097, 10.833], [0.231, 12.296, 9.082], [6.599, 0.25, 0.966], [4.563, 7.492, 11.946], [5.052, 7.928, 7.548], [1.731, 0.212, 9.489], [8.311, 9.84, 13.256], [13.729, 4.904, 1.698], [6.192, 11.085, 13.278], [6.701, 4.193, 6.784], [0.53, 7.538, 3.749], [4.747, 4.719, 9.262], [11.808, 0.043, 6.702], [1.952, 5.302, 9.035], [7.706, 9.46, 5.435], [2.018, 11.972, 13.274], [10.675, 1.365, 12.718], [9.41, 13.344, 12.586]], "Sb": [[4.959, 0.878, 11.96], [1.506, 9.913, 9.172], [7.203, 5.994, 12.684], [9.239, 7.462, 0.002], [13.483, 12.588, 13.422], [11.846, 4.826, 10.445], [8.7, 6.425, 8.137], [0.975, 1.492, 14.043], [13.993, 8.451, 11.147], [0.645, 2.302, 11.183], [4.298, 13.582, 2.105], [10.194, 7.19, 10.658], [2.533, 7.18, 7.177], [6.494, 11.901, 4.881], [0.688, 3.296, 7.737], [12.437, 10.189, 2.765], [4.059, 10.457, 5.418], [9.084, 12.109, 2.516], [9.894, 12.226, 10.207], [14.118, 0.472, 3.297], [12.168, 10.085, 13.95], [10.285, 3.392, 5.015], [2.105, 3.802, 1.321], [7.302, 7.085, 2.094]], "Se": [[8.952, 1.1, 9.143], [11.009, 3.729, 7.55], [5.015, 10.125, 11.397], [9.121, 3.103, 12.158], [2.847, 6.737, 3.146], [6.093, 2.799, 8.685], [6.113, 7.641, 5.414], [5.318, 6.663, 0.27], [13.914, 7.3, 1.369], [8.443, 4.421, 2.062], [2.216, 7.313, 12.452], [2.7, 1.64, 7.674], [13.418, 5.134, 4.161], [4.851, 3.94, 4.917], [9.268, 9.021, 3.634], [11.712, 9.226, 9.858], [6.321, 13.25, 7.219], [8.574, 0.558, 2.203], [4.908, 10.263, 7.905], [0.849, 10.88, 3.14], [6.183, 9.868, 2.517], [11.943, 10.474, 6.276], [11.703, 1.911, 0.645], [9.303, 8.836, 7.233], [4.623, 4.385, 11.654], [2.661, 10.091, 0.513], [13.239, 4.728, 12.634], [6.424, 7.094, 9.348], [3.853, 13.207, 10.0], [2.907, 12.766, 5.839], [8.535, 10.051, 10.86], [5.779, 2.443, 0.27], [7.806, 2.316, 5.454], [11.603, 12.645, 2.972], [9.789, 13.284, 5.81], [9.212, 5.759, 4.967], [12.925, 1.634, 5.326], [12.88, 6.782, 7.25]]}}, "run_times": ["melt and quench on a learned NEP in LAMMPS, and an anneal on PET-MAD-S 1.6, 6 runs (100 atoms): 1,256 to 1,681 s each on 4 vCPUs (AMD EPYC).", "r²SCAN+rVV10 relaxation in VASP, 6 runs (100 atoms): 666 to 1,062 s each on 16 vCPUs (AMD EPYC, Intel Xeon).", "r²SCAN response to a field in VASP, 4 runs (100 atoms): 1,092 to 3,518 s each on 16 vCPUs (AMD EPYC, Intel Xeon).", "r²SCAN+rVV10 force constants in VASP, 4 runs (100 atoms): 456 to 1,213 s each on 16 vCPUs (AMD EPYC, Intel Xeon).", "r²SCAN+rVV10 elastic constants in VASP, 6 runs (100 atoms): 649 to 1,592 s each on 16 vCPUs (AMD EPYC, Intel Xeon).", "HSE06 levels in VASP, 4 runs (100 atoms): 176 to 429 s each on 16 vCPUs (AMD EPYC).", "r²SCAN optical spectrum in VASP, 4 runs (100 atoms): 357 to 539 s each on 16 vCPUs (AMD EPYC, Intel Xeon)."]}